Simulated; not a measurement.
{"formula": "Sc8SiSe4S3", "space_group": "R-3m", "property": "orbital make-up of the electronic states", "method": {"name": "r²SCAN, with Löwdin's projections of the states", "program": "our DFT code", "known_error": "In our tests on 61 crystals, our DFT code and VASP agreed within 0.05 eV on a centre and 1 point on a share nine times in ten, but another choice of orbitals often changes a share by 10 to 60% of itself, and typically moves a centre by 0.1 eV, or by 0.3 for an early metal's d and 0.7 for a metal's p."}, "notes": ["Our DFT code projects the states on free atoms' orbitals, made orthogonal by Löwdin's method, and our own script averages over energy, so counts and shares are approximate.", "A shell's centre is the mean energy of the middle 80% of its filled states, over all its element's atoms, and its marks are the means around their 10% and 90% points. Its count includes its share of the bonds, so a formally empty shell has one too.", "Energies are from the Fermi level, and states are counted down to −17 eV. A shell may have gaps between its marks, so its centre is a mean and needn't be a level. Weight in a distant band can pull a mark far out, and the centre too.", "Densities of states are of both spins, and are converged to about 5%, except beside narrow peaks and in dips. Those at the Fermi level are averaged over about 0.1 eV, so beside a steep edge they take in its tail.", "The rest of the states lies in shells that aren't named, such as most elements' outer s, or in no orbital, as between the atoms. Most metals' empty p shells aren't projected on, so their neighbours' counts and shares take in part of that weight.", "The d shell of Sc is wide enough to take in part of the neighbours' states, so its weight in the filled states and at the Fermi level can be too high.", "These states are calculated without spin–orbit coupling, which would split Se 4p."], "values": {"filled_shells": {"Sc 3d": {"electrons_per_atom": 1.9, "centre_eV": -3.28, "lower_mark_eV": null, "upper_mark_eV": -0.3}, "Si 3p": {"electrons_per_atom": 3.4, "centre_eV": -2.46, "lower_mark_eV": -4.8, "upper_mark_eV": -1.8}, "Se 4p": {"electrons_per_atom": 4.8, "centre_eV": -4.83, "lower_mark_eV": -6.4, "upper_mark_eV": -3.6}, "S 3p": {"electrons_per_atom": 4.8, "centre_eV": -5.67, "lower_mark_eV": -6.7, "upper_mark_eV": -4.5}}, "states_at_the_fermi_level_per_eV_per_atom": 0.45, "mean_states_per_eV_per_atom_in_ranges_from_the_fermi_level": {"−1.5 to 0 eV": 0.25, "−0.3 to 0 eV": 0.38, "0 to 0.3 eV": 0.51, "0 to 1.5 eV": 0.89}, "shares_at_the_fermi_level_percent": {"Sc 3d": 87, "Se 4p": 4, "S 3p": 2, "Si 3p": 1, "the rest": 7}, "states_at_the_fermi_level_per_eV_per_atom_of_its_element": {"Sc 3d": 0.79, "Si 3p": 0.077, "Se 4p": 0.069, "S 3p": 0.039}}, "structure": {"cell": {"a": 7.562, "c": 18.803}, "sites": [["Sc", "6c", 0, 0, 0.2589], ["Sc", "18h", 0.1655, 0.8345, 0.0757], ["Si", "3a", 0, 0, 0], ["Se", "3b", 0, 0, 0.5], ["Se", "9d", 0.5, 0, 0.5], ["S", "9e", 0.5, 0, 0]], "relaxed_in": "r²SCAN", "starting_structure": "a calculated one from the Alexandria database"}, "ground_state": {"method": "r²SCAN", "program": "our DFT code", "energy_above_hull_meV_per_atom": 22, "magnetic_order": "none"}, "notes_on_the_results": {"notes": ["Part of Sc 3d lies far down, among the s bands, which pull its lower mark down to −8.8 eV, so that isn't given as a value.", "Within 1.5 eV of the Fermi level the density of states, per eV and atom and averaged over about 0.1 eV, is highest (1.71) at the upper end of that range. Within 1.5 eV of the Fermi level it is lowest (0.051) at the lower end of that range."]}, "run_times": {"this_property": ["Our DFT code, r²SCAN single point with density of states (16 atoms, 6×6×6 k-mesh, 11×11×11 k-mesh for the density of states): 28 s on 16 vCPUs (AMD EPYC)."]}}